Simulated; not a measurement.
{"formula": "Ba2Sr3Ga5Sn", "space_group": "P-6m2", "property": "optical response and colour of a metal", "method": {"name": "r²SCAN", "program": "dft", "known_error": "In our tests on 21 metals, its reflectance near 633 nm missed the measured one by 4 percentage points in the median, but by 19 to 28 in copper, TiN and AuAl₂, and in an earlier test by 38 in VN."}, "notes": ["The spectrum is that of independent particles, without local fields or spin–orbit coupling. The free electrons' damping isn't calculated, but taken as 0.1 eV. The transitions between bands are smeared by 0.1 eV, and their lifetimes, which would smooth peaks and dips, are left out.", "A reflectance is a flat surface's at normal incidence, and the colour is that of its mirror reflection in daylight. They and ε are means over polarisations. The film is free-standing and has that mean ε, and the sunlight is AM1.5G. The sphere is far smaller than the wavelength, and a value for a range is a mean over photon energy. The dip is the lowest clear local minimum from 390 to 750 nm, and its place is only rough.", "The lowest plasmon is taken as the first energy at which ε₁ rises through zero with an ε₂ under 2, or under 5 if that zero is sharp. The strongest peak of energy loss can lie far higher. Over 8 eV ε₁ often grazes zero, so the plasmon can be many eV wide, and another zero could have counted. Its energy hasn't been tested against measurement."], "values": {"unscreened_plasma_energy_of_free_electrons_eV": 2.26, "least_unscreened_plasma_energy_over_polarisations_eV": 1.47, "polarisation_of_plasmon_and_onset": "across c", "lowest_plasmon_eV": 10.77, "interband_onset_eV": null, "reflectance_percent": {"450 nm": 47, "550 nm": 55, "633 nm": 49, "650 nm": 50}, "permittivity_at_633_nm": {"ε1": 3.4, "ε2": 18}, "dip_in_reflectance": {"wavelength_nm": 440, "reflectance_percent": 46}, "interband_ε2": {"0.5 eV": 12, "0.75 eV": 18, "1 eV": 31, "1.25 eV": 27, "1.5 eV": 32, "2 eV": 18, "3 eV": 13, "5 eV": 5.3}, "colour_CIELAB": {"L*": 78, "a*": -5, "b*": 5, "C*": 7}, "sunlight_absorbed_by_an_opaque_piece_percent": 47, "daylight_through_a_10_nm_film_percent": 24, "width_of_hyperbolic_range_eV": 0.0, "absorption_of_a_small_sphere_in_water_um2_per_um3": {"400 to 700 nm": 17, "700 to 1350 nm": 4.5}, "mean_interband_ε2_from_800_to_2500_nm": 25}, "structure": {"cell": {"a": 5.852, "c": 10.718}, "sites": [["Ba", "2g", 0, 0, 0.2011], ["Sr", "1c", "1/3", "2/3", 0], ["Sr", "2i", "2/3", "1/3", 0.3316], ["Ga", "2h", "1/3", "2/3", 0.3195], ["Ga", "3k", 0.1551, 0.8449, 0.5], ["Sn", "1e", "2/3", "1/3", 0]], "relaxed_in": "r²SCAN", "starting_structure": "a calculated one from the Open Quantum Materials Database"}, "ground_state": {"method": "r²SCAN", "program": "dft", "energy_above_hull_meV_per_atom": 36, "magnetic_order": "none"}, "notes_on_the_results": {"notes": ["The free electrons' plasma energy is 2.26 eV (2.6 across c and 1.5 along c). The plasmon is given for light polarised across c, where the crystal conducts best. That polarisation's ε₁ first rises through zero at 0.47 eV, but with an ε₂ of 22 that is too damped to count as a plasmon. The lowest zero that is sharp, or has little loss, is the plasmon at 10.77 eV.", "Up to 8 eV, the mean ε₂ of the transitions between bands has a local peak of 33 at 1.4 eV. For light polarised across c, the ε₂ of the transitions between bands is already over 1 at 0.3 eV, the lowest energy that is looked at, so no onset is given. A clear window, in which it stays under 1 just above the plasmon, is looked for only where the plasmon lies under 5 eV.", "At 633 nm, depending on the polarisation, it reflects 51% across c and 47% along c, a contrast of 4 points.", "The absorption of a small sphere of it in water has no strong, clear peak between 0.5 and 5 eV, but rises to 99 μm² per μm³ by 5 eV. The sphere's plasmon needs ε₁ near −3.5 and a small ε₂.", "From 2.60 eV to 3.18 eV, ε₁ is negative for one polarisation and positive for another, and that is the widest of several such stretches. But to count as hyperbolic it has to be larger in size than ε₂ in both, and no such range is 0.05 eV wide. Within that stretch it comes nearest at 2.77 eV, where ε is −2.0 + 12i across c and 2.0 + 13i along c."]}, "run_times": {"this_property": ["r²SCAN single point with independent-particle optics (11 atoms, 256 k-points, 177 bands, k·p interpolation between the k-points): 2.4 min on 4 vCPUs (AMD EPYC)."]}}